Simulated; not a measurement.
{"material": "C2/m NbAs₂(001) on Pm-3m VIr₃(110)", "family": "joints between two conductors", "design": {"substrate": "VIr3", "film": "NbAs2", "fit": 1}, "method": "One abrupt interface between two stoichiometric slabs in vacuum, at 0 K, with the film strained to the substrate. Indices are on the axes of each space group's standard setting. Each crystal was relaxed beforehand in r²SCAN+rVV10 in VASP. The learned potential PET-MAD ranked its faces and endings, and with D3 chose the arrangement, and but for magnetic metals and some other magnets set the film's thinning and inner displacements and each slab's far face, which DFT holds as they are. r²SCAN+rVV10 in our DFT code (PAW, 480 eV, dipole correction) relaxed up to 6 Å on each side of the interface, and the same atoms of each slab alone, for up to three pairs of endings. The values are those of the pair with the highest work of separation less the cost of its two cuts, which is the potential's less what the bare slabs gain in DFT.", "check_against_measurements": {"summary": "The works were compared with published values for 30 pairs. The 6 pairs of solid elements, whose values rest on estimated surface energies, were 0.27 J/m² off (root mean square), but the 24 of a metal on a carbide, nitride or boride, mostly measured as liquid drops and then raised by 28% (the median by which the solid metals' calculated surface energies exceed their liquids' measured surface tensions), were 1.3 J/m² too high on average, and their differences hardly beat predicting none (1.15 against 1.26 J/m²). The work functions of 41 faces, nearly all of elements, were 0.31 eV off, and 0.11 eV too low on average. Works between other compounds, and the distance, are unchecked. About a fifth of the library was added after this comparison: most of its magnets, ordered alloys and semimetals, every crystal of over 24 atoms, and those with Pr, Nd or a noble gas.", "properties": {"work of separation": {"bar": "missed, with an error in a change of 1.18 J/m², against a bar of 0.45 and 1.44 for predicting no change", "least_change_taken_as_resolved": "1.45 J/m²"}, "contact potential": {"bar": "missed, with an error in a change of 0.41 eV, against a bar of 0.30 and 0.82 for predicting no change", "least_change_taken_as_resolved": "0.45 eV"}}}, "warnings": ["Nothing tests how far the two crystals would react in time, or whether this interface could be grown. Other faces, endings or oxygen contents can give very different values."], "caution": "Some of these results are doubtful; see the notes after them.", "substrate": {"formula": "VIr3", "space_group": "Pm-3m", "lattice_lengths_A": [3.8, 3.8, 3.8], "face": "(110)", "cells_in_the_ending": 1, "outer_planes_before_relaxing": "Ir₂, VIr at 1.3 Å, Ir₂ at 2.7 Å", "on_the_relaxed_bare_face": "each element's outermost atom lies at a depth of 0.0 Å for Ir and 1.2 Å for V", "bare_work_function_eV": 4.73}, "film": {"formula": "NbAs2", "space_group": "C2/m", "lattice_lengths_A": [9.362, 3.405, 7.82], "face": "(001)", "cells_in_the_ending": 1, "outer_planes_before_relaxing": "Nb, As at 0.6 Å, As at 2.1 Å, Nb at 2.7 Å", "on_the_relaxed_bare_face": "each element's outermost atom lies at a depth of 0.0 Å for As and 0.4 Å for Nb", "note": "The lattice lengths are the unstrained crystal's, and the bare levels the strained film's.", "bare_work_function_eV": 4.08}, "fit": "4 cells of NbAs₂(001) on 3 of VIr₃(110), with [010] along [1-11], in 61.3 Å² and 108 atoms; the film is strained by −0.6% and −3.4% in the plane and +1.4% along its normal", "values": {"work_of_separation_J_per_m2": 4.15, "shortest_distance_across_A": 2.36, "contact_potential_eV": -0.65}, "standard_errors": {}, "definitions": {"work_of_separation_J_per_m2": "The energy to part the interface into two relaxed slabs, with the film still strained.", "shortest_distance_across_A": "The shortest distance between an atom of the substrate and one of the film.", "contact_potential_eV": "The film's work function less the substrate's, on the bare faces that join."}, "search": ["the learned potential PET-MAD, with D3's dispersion, relaxed 80 placings of 6 pairs of endings, and has a work of separation of 4.21 J/m² for this one", "VIr₃ ends, before relaxing and in one cell of its face, in Ir₂, VIr at 1.3 Å, Ir₂ at 2.7 Å", "NbAs₂ ends, before relaxing and in one cell of its face, in Nb, As at 0.6 Å, As at 2.1 Å, Nb at 2.7 Å"], "other_endings": ["in the same DFT with NbAs₂ ending in As, Nb at 1.9 Å, As at 2.5 Å, which ranks 0.28 J/m² behind: contact potential +0.35 eV and work of separation 3.88 J/m², with a bare work function of 5.08 eV for NbAs₂ and As–Ir nearest across (its joined cell's furthest atom, of As, moved 2.37 Å; less sure, for a rearranged joined cell and the start of a reaction or of mixing)", "in the same DFT with VIr₃ ending in VIr, Ir₂ at 1.3 Å, VIr at 2.7 Å, which ranks 0.53 J/m² behind: contact potential −0.25 eV and work of separation 3.62 J/m², with a bare work function of 4.33 eV for VIr₃ and Nb–Ir nearest across (its joined cell's furthest atom, of Nb, moved 0.37 Å; less sure, for a rearranged bare slab)"], "bonding": "shortest distance across 2.36 Å (Nb–Ir, the film's atom first); contacts within 1.17 times their covalent radii and 0.7 Å of both atoms' shortest: Nb–Ir 14.7 per nm² at 2.36–3.09 Å, As–Ir 4.9 per nm² at 2.53–2.68 Å, Nb–V 3.3 per nm² at 3.03–3.17 Å", "structure": {"cell_A": [[3.8, 5.374, 0.0], [-7.599, 5.374, 0.0], [0.0, 0.0, 40.32]], "symbols": "V Ir Ir Ir V Ir Ir Ir V Ir Ir Ir V Ir Ir Ir V Ir Ir Ir V Ir Ir Ir V Ir Ir Ir V Ir Ir Ir V Ir Ir Ir V Ir Ir Ir V Ir Ir Ir V Ir Ir Ir V Ir Ir Ir V Ir Ir Ir V Ir Ir Ir As As Nb As As Nb As As Nb As As Nb As As Nb As As Nb As As Nb As As Nb As As Nb As As Nb As As Nb As As Nb As As Nb As As Nb As As Nb As As Nb", "substrate_atoms": 60, "positions_from_the_learned_potential_A": [[-3.8, 8.07, 7.32], [-3.8, 5.37, 7.23], [-1.9, 9.39, 8.36], [-1.9, 6.72, 8.36], [-3.8, 5.37, 9.79], [-3.8, 8.06, 9.78], [-1.9, 6.72, 11.12], [-5.7, 4.03, 11.12], [-3.8, 8.06, 12.47], [-3.8, 5.37, 12.47], [-5.7, 4.03, 13.81], [-1.9, 6.72, 13.81], [-3.8, 5.38, 15.19], [-3.79, 8.07, 15.16], [-1.91, 6.72, 16.52], [-5.68, 4.03, 16.52], [-3.71, 8.12, 17.92], [-3.79, 5.39, 17.82], [-5.7, 4.05, 19.26], [-1.87, 6.76, 19.23], [0.0, 2.69, 7.32], [-3.8, 10.74, 7.23], [1.9, 4.02, 8.36], [-5.7, 6.72, 8.36], [-7.6, 5.37, 9.79], [-0.0, 2.69, 9.78], [-5.7, 6.72, 11.12], [1.9, 4.03, 11.12], [-0.0, 2.69, 12.47], [-0.0, 0.0, 12.47], [1.9, 4.03, 13.81], [-5.7, 6.72, 13.81], [3.79, 5.37, 15.22], [-0.0, 2.69, 15.16], [-5.7, 6.67, 16.41], [1.9, 4.04, 16.49], [-0.03, 2.68, 17.86], [-7.57, 5.36, 17.86], [1.83, 4.03, 19.12], [-5.61, 6.87, 19.01], [-3.8, 2.69, 7.32], [-0.0, 5.37, 7.23], [-1.9, 4.02, 8.36], [-1.9, 1.35, 8.36], [0.0, 5.37, 9.79], [-0.0, 8.06, 9.78], [1.9, 6.72, 11.12], [-1.9, 4.03, 11.12], [-3.8, 2.69, 12.47], [-0.0, 5.37, 12.47], [-1.9, 4.03, 13.81], [-1.9, 1.34, 13.81], [0.01, 5.37, 15.21], [-0.0, 8.06, 15.15], [1.89, 6.72, 16.51], [-1.9, 4.07, 16.43], [-0.05, 8.03, 17.89], [-0.03, 5.39, 17.85], [-1.97, 3.89, 19.06], [1.91, 6.69, 19.16], [-3.58, 4.42, 33.09], [-2.15, 9.45, 32.62], [-4.35, 4.96, 30.6], [-6.51, 6.49, 30.04], [-1.93, 9.3, 28.51], [-3.14, 4.11, 27.91], [-6.25, 6.32, 26.01], [-4.3, 4.93, 25.65], [-0.75, 8.47, 23.75], [-2.94, 9.96, 23.27], [-4.02, 4.74, 21.67], [-6.17, 6.11, 21.2], [3.07, 5.76, 33.09], [0.7, 5.42, 32.62], [2.3, 6.3, 30.6], [0.14, 7.83, 30.04], [0.92, 5.27, 28.51], [3.51, 5.45, 27.91], [0.4, 7.67, 26.01], [2.35, 6.27, 25.62], [2.09, 4.44, 23.68], [-0.01, 6.03, 23.18], [2.63, 6.06, 21.55], [0.37, 7.72, 20.95], [-1.68, 7.11, 33.09], [-4.05, 6.77, 32.62], [-2.45, 7.64, 30.6], [-4.61, 9.18, 30.04], [-3.83, 6.61, 28.51], [-1.24, 6.79, 27.91], [-4.35, 9.01, 26.01], [-2.4, 7.62, 25.66], [-2.65, 5.78, 23.77], [-4.8, 7.31, 23.18], [-2.16, 7.39, 21.69], [-4.13, 8.9, 21.02], [1.17, 3.08, 33.09], [-1.2, 2.74, 32.62], [0.4, 3.61, 30.6], [-1.76, 5.14, 30.04], [-0.98, 2.58, 28.51], [1.61, 2.76, 27.91], [-1.5, 4.98, 26.01], [0.46, 3.6, 25.62], [0.18, 1.78, 23.71], [-1.99, 3.25, 23.17], [0.8, 3.4, 21.46], [-1.35, 4.91, 21.2]], "relaxed_positions_A": [[-3.8, 8.07, 7.32], [-3.8, 5.37, 7.23], [-1.9, 9.39, 8.36], [-1.9, 6.72, 8.36], [-3.8, 5.37, 9.79], [-3.8, 8.06, 9.78], [-1.9, 6.72, 11.12], [-5.7, 4.03, 11.12], [-3.8, 8.06, 12.47], [-3.8, 5.37, 12.47], [-5.7, 4.03, 13.81], [-1.9, 6.72, 13.81], [-3.79, 5.38, 15.22], [-3.8, 8.07, 15.13], [-1.91, 6.73, 16.51], [-5.69, 4.04, 16.5], [-3.73, 8.15, 17.96], [-3.8, 5.36, 17.8], [-5.73, 4.04, 19.25], [-1.92, 6.76, 19.24], [0.0, 2.69, 7.32], [-3.8, 10.74, 7.23], [1.9, 4.02, 8.36], [-5.7, 6.72, 8.36], [-7.6, 5.37, 9.79], [-0.0, 2.69, 9.78], [-5.7, 6.72, 11.12], [1.9, 4.03, 11.12], [0.0, 2.69, 12.47], [0.0, 0.0, 12.47], [1.9, 4.03, 13.81], [-5.7, 6.72, 13.81], [3.79, 5.38, 15.23], [-0.0, 2.69, 15.15], [-5.7, 6.68, 16.42], [1.9, 4.05, 16.47], [-0.01, 2.68, 17.89], [-7.58, 5.38, 17.82], [1.84, 4.03, 19.11], [-5.6, 6.84, 19.04], [-3.8, 2.69, 7.32], [-0.0, 5.37, 7.23], [-1.9, 4.02, 8.36], [-1.9, 1.35, 8.36], [0.0, 5.37, 9.79], [-0.0, 8.06, 9.78], [1.9, 6.72, 11.12], [-1.9, 4.03, 11.12], [-3.8, 2.69, 12.47], [0.0, 5.37, 12.47], [-1.9, 4.03, 13.81], [-1.9, 1.34, 13.81], [-0.0, 5.38, 15.23], [-0.0, 8.06, 15.12], [1.89, 6.73, 16.5], [-1.9, 4.08, 16.42], [-0.07, 8.03, 18.0], [-0.04, 5.39, 17.81], [-1.93, 3.89, 19.05], [1.9, 6.67, 19.17], [-3.54, 4.37, 33.13], [-2.11, 9.4, 32.66], [-4.31, 4.91, 30.64], [-6.47, 6.44, 30.07], [-1.89, 9.25, 28.55], [-3.1, 4.06, 27.95], [-6.21, 6.27, 26.05], [-4.24, 4.88, 25.69], [-0.71, 8.41, 23.79], [-2.9, 9.91, 23.28], [-4.03, 4.73, 21.71], [-6.18, 6.09, 21.2], [3.11, 5.71, 33.13], [0.74, 5.37, 32.66], [2.34, 6.25, 30.64], [0.18, 7.78, 30.07], [0.96, 5.22, 28.55], [3.55, 5.4, 27.95], [0.44, 7.62, 26.05], [2.4, 6.21, 25.66], [2.14, 4.38, 23.72], [0.04, 5.96, 23.17], [2.64, 5.99, 21.54], [0.42, 7.75, 20.98], [-1.64, 7.06, 33.13], [-4.01, 6.72, 32.66], [-2.41, 7.6, 30.64], [-4.57, 9.13, 30.07], [-3.79, 6.56, 28.55], [-1.2, 6.74, 27.95], [-4.31, 8.96, 26.05], [-2.34, 7.56, 25.69], [-2.61, 5.72, 23.8], [-4.76, 7.25, 23.18], [-2.11, 7.37, 21.69], [-4.16, 8.83, 21.03], [1.21, 3.03, 33.13], [-1.16, 2.69, 32.66], [0.44, 3.56, 30.64], [-1.72, 5.1, 30.07], [-0.94, 2.53, 28.55], [1.65, 2.71, 27.95], [-1.46, 4.93, 26.05], [0.51, 3.53, 25.66], [0.23, 1.72, 23.74], [-1.94, 3.21, 23.18], [0.79, 3.37, 21.48], [-1.37, 4.89, 21.18]], "largest_force_eV_per_A": 0.05}, "notes_on_the_results": {"warnings": ["NbAs₂ has few states at its Fermi level, which its faces, strain or doping can therefore move, and it's calculated without spin–orbit coupling.", "Alone, the slab of NbAs₂ has rearranged, moving an atom of Nb by 1.2 Å. Its bare levels are that slab's, and the work is measured against it."]}, "run_times": ["structure search with the learned potential PET-MAD and D3 (108 atoms): 342 s on 16 vCPUs (Intel Xeon).", "r²SCAN+rVV10 relaxation of a slab in our DFT code, 7 runs (48 to 108 atoms): 79 to 1,179 s each on 16 vCPUs (Intel Xeon).", "r²SCAN+rVV10 single point of a slab in our DFT code, 5 runs (60 to 108 atoms): 77 to 274 s each on 60 vCPUs (AMD EPYC).", "r²SCAN+rVV10 single point of a slab in our DFT code, 2 runs (48 atoms): 151 to 259 s each on 16 vCPUs (Intel Xeon)."]}